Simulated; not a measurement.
{"formula": "Ce3CuGeS7", "space_group": "P6_3", "property": "a calculation that gave no result", "of": {"calculation": "harmonic phonons", "settings": {"functional": "r2SCAN", "listed": true}}, "method": {"name": "harmonic phonons, for the crystal as relaxed in r²SCAN", "program": "dft"}, "notes": ["The remaining notes are on the crystal's structure and ground state.", "r²SCAN leaves the 4f electron of trivalent Ce at the Fermi level, which can make an insulator a metal. A partly filled 4f shell has several states in r²SCAN, and a calculation can end in one that is up to 0.1 eV per atom above the lowest.", "r²SCAN can choose the wrong magnetic order, or give one to a crystal that really has none."], "caution": "The crystal's structure or ground state is in some doubt; see the notes after the results.", "structure": {"cell": {"a": 10.253, "c": 5.893}, "sites": [["Ce", "6c", 0.1285, 0.3569, 0], ["Cu", "2a", 0, 0, 0.032], ["Ge", "2b", "1/3", "2/3", 0.4169], ["S", "2b", "1/3", "2/3", 0.7883], ["S", "6c", 0.0896, 0.249, 0.5203], ["S", "6c", 0.1057, 0.5836, 0.2678]], "relaxed_in": "r²SCAN", "starting_structure": "a calculated one from the Materials Project"}, "ground_state": {"method": "r²SCAN", "program": "dft", "energy_above_hull_meV_per_atom": 0, "magnetic_order": "ferromagnetic", "kind_of_order_is_decided_in_this_method": false}, "notes_on_the_results": {"notes": ["It was stopped before it finished.", "The remaining notes are on the crystal's structure and ground state.", "The magnetic order is undecided, since the runs disagree on how the lowest states rank.", "Beside the open 4f shell of trivalent Ce, the gap in r²SCAN usually opens at the 4f levels, and one of this size was typically a third of HSE06's in our tests."]}, "run_times": {"this_calculation": ["r²SCAN single point, with its SCF unconverged, 170 runs (spin-polarised): from 21 min (24 atoms, 128 k-points) to 3.2 h (48 atoms, 64 k-points) on 16 vCPUs, summing to 253 h.", "r²SCAN single point (24 atoms, 128 k-points, spin-polarised): 28 min on 16 vCPUs (AMD EPYC).", "r²SCAN single point (24 atoms, 128 k-points, spin-polarised): 89 min on 32 vCPUs (AMD EPYC).", "PBEsol+U single point (24 atoms, 36 k-points, spin-polarised): 6.9 min on 4 vCPUs (AMD EPYC).", "PBEsol+U search for the lowest filling of the orbitals (24 atoms, 12 k-points, spin-polarised, light settings): 2.1 min on 4 vCPUs (AMD EPYC).", "Together these used 4109 vCPU-hours."]}}